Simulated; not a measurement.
{"formula": "Cd2SnO4", "space_group": "Pbam", "property": "relaxed structure and ground state", "method": {"name": "SCAN", "program": "VASP 6.6.1", "in_general": "The crystal is relaxed with density functional theory in VASP, a plane-wave PAW code, using SCAN, a meta-GGA functional, with spin. DFT starts from a learned potential's guess (PET-MAD or PET-OMat) where that lies near the starting structure, and from the starting structure too where the guess goes far. A few collinear magnetic orders are tried wherever a moment survives, and the relaxation keeps the starting symmetry unless such an order lowers it. All this is at 0 K, for perfectly ordered crystals, without zero-point energy, spin–orbit coupling, a Hubbard U or long-range dispersion forces. VASP gives the energies, forces and stresses, and our own optimiser moves the atoms and the cell, with the stress corrected for the finite cutoff."}, "values": {"volume_Å3_per_atom": 12.65, "density_g_per_cm3": 7.64, "formation_energy_eV_per_atom": -1.518, "band_gap_eV": 1.02, "least_direct_gap_eV": 1.03, "magnetic_order": "none"}, "structure": {"cell": {"a": 5.573, "b": 9.956, "c": 3.191}, "sites": [["Cd", "4g", 0.0593, 0.3235, 0], ["Sn", "2b", 0, 0, 0.5], ["O", "4g", 0.2351, 0.04, 0], ["O", "4h", 0.1352, 0.8083, 0.5]], "relaxed_in": "SCAN", "starting_structure": "a measured one from the Crystallography Open Database", "before_relaxation": {"space_group": "Pbam", "cell": {"a": 5.546, "b": 9.888, "c": 3.193}, "sites": [["Cd", "4g", 0.058, 0.32, 0], ["Sn", "2b", 0, 0, 0.5], ["O", "4g", 0.21, 0.05, 0], ["O", "4h", 0.13, 0.81, 0.5]]}}, "measured": ["Measured at an unlisted temperature: a = 5.546 Å, b = 9.888 Å and c = 3.193 Å (Trömel, Zeitschrift für anorganische und allgemeine Chemie 371, 237, 1969; COD 1522049). The relaxed volume is 1.1% larger. In the measured cell, the relaxed fractional coordinates put every atom within 0.18 Å of its measured place."], "notes_on_the_results": {"notes": ["Relaxed Cd₂SnO₄: space group Pbam, 14 atoms in the primitive cell, 12.65 Å³ per atom, 7.64 g/cm³", "Neighbours: Cd has 7 O (6 at 2.26 to 2.44 and 1 at 2.99 Å). Sn has 6 O (2 at 2.05 and 4 at 2.10 Å) [SnO₆ octahedron, angles 81 to 99°]. O1 has 2 Sn at 2.10 Å and 3 Cd (1 at 2.26, 1 at 2.44 and 1 at 2.99 Å). O2 has 1 Sn at 2.05 Å and 4 Cd (2 at 2.33 and 2 at 2.34 Å). The shortest Cd–Cd distance is 3.15 Å, Sn–Sn 3.19 Å and Cd–Sn 3.42 Å.", "DFT ends in this structure both from the starting structure and from a learned potential's guess.", "Formation energy: −1.518 eV per atom, from hcp Cd (space group P6_3/mmc), grey Sn (space group Fd-3m) and O₂ molecules.", "Magnetism: no moments survive from a start with parallel spins.", "Band gap (SCAN): 1.02 eV, indirect, from the zone-boundary point k = (0, 0, 0.5) to Γ. The least direct gap is 1.03 eV, at Γ. Here k is in the reciprocal axes of the conventional cell."]}, "run_times": {"this_calculation": ["VASP, SCAN single point, 3 runs (14 atoms): from 5.0 min (24 k-points, spin-polarised, light settings) to 9.2 min (112 k-points) on 4 vCPUs (AMD EPYC), summing to 20 min.", "The learned potential PET-OMat, finite-difference Hessian to precondition DFT's relaxation, 3 runs (14 atoms): 10 to 13 s each on 4 vCPUs (AMD EPYC), summing to 33 s.", "VASP, SCAN relaxation, 2 runs (14 atoms, 24 k-points): 12 min (3 steps) and 18 min (6 steps) on 4 vCPUs (AMD EPYC).", "VASP, SCAN relaxation (14 atoms, 112 k-points, 3 steps): 7.4 min on 16 vCPUs (Intel Xeon).", "VASP, SCAN single point with band energies (14 atoms, 60 k-points, bands at 118 k-points): 6.0 min on 16 vCPUs (Intel Xeon).", "Together these used 6.9 vCPU-hours."]}}